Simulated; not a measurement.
{"formula": "Ba3AlF9", "space_group": "Pnma", "property": "point defect", "of": {"defect": "interstitial H"}, "method": {"name": "HSE06 supercell at one k-point, with the atoms held where r²SCAN left them after a search in PBEsol, and corrected for its size", "program": "VASP 6.6.1, with our DFT code for the band gap and the permittivities, and pydefect 0.10.1 for the correction", "known_error": "Hydrogen's levels were 0.09 eV from measured ones on average in eight semiconductors, though in wide gaps it came out deep where a shallow state is also seen."}, "notes": ["Charges from +1 to −1 were calculated, in a supercell of 104 atoms whose images lie 11.1 Å apart. There, at one mean-value k-point, away from Γ, VASP relaxed eleven defect structures with PBEsol, and then, with r²SCAN, the best at each charge that the defect held. A relaxation stops, often at its first step in the second functional, once it is predicted to gain under 4 meV more in the first or 8 meV in the second, and that gain is counted. One that runs out of steps may have up to 50 meV left. The size correction (after Kumagai and Oba) uses a static permittivity of 8 to 55 by axis.", "Only its likeliest places were calculated, so a lower one may have been missed. Only the nearest neighbours are listed, so longer bonds may be left out.", "The remaining notes are on the crystal's structure and ground state.", "The gap of a halide in r²SCAN is typically 25 to 35% too narrow, by our tests."], "caution": "Some of these results are doubtful; see the notes after them.", "values": {"host_band_gap_eV": 8.95, "stable_charges": [1, -1], "transition_levels": [{"charges": "+1/-1", "above_valence_band_eV": 5.95, "below_conduction_band_eV": 3.0}]}, "structure": {"cell": {"a": 10.072, "b": 5.543, "c": 14.835}, "sites": [["Ba", "4c", 0.053, 0.25, 0.1015], ["Ba", "4c", 0.1699, 0.25, 0.5429], ["Ba", "4c", 0.2653, 0.25, 0.8202], ["Al", "4c", 0.4788, 0.25, 0.1682], ["F", "4c", 0.1381, 0.25, 0.275], ["F", "4c", 0.3281, 0.25, 0.1011], ["F", "4c", 0.3601, 0.25, 0.6523], ["F", "8d", 0.0458, 0.0179, 0.4071], ["F", "8d", 0.0812, 0.5192, 0.7413], ["F", "8d", 0.1491, 0.0032, 0.9567]], "relaxed_in": "r²SCAN", "starting_structure": "a measured one from the Crystallography Open Database"}, "ground_state": {"method": "r²SCAN", "program": "our DFT code", "energy_above_hull_meV_per_atom": 8, "magnetic_order": "none"}, "notes_on_the_results": {"notes": ["VASP then ran HSE06 on three of the defect's structures and on the perfect cell, with the atoms held. Those are the states that were stable in r²SCAN or might become so, and the hybrid hasn't tested any other charge. The valence-band top is the perfect cell's highest level, moved by r²SCAN's step from its k-point to the true top, and the gap of 8.9 eV is HSE06's by our DFT code.", "As the Fermi level rises through the gap, the defect's charge goes from +1 to −1. (+1/−1) lies 5.95 eV above the valence-band top and 3.00 eV below the conduction-band bottom. It takes more than one electron at once (negative U), and there the charge 0 lies 0.90 eV higher.", "Counting from the valence-band top, the study from r²SCAN's energies, in the same gap, has (+1/−1) at 5.83 eV.", "At a charge of +1, it has 2 F at 1.15 Å, and one F atom has moved 1.2 Å towards it. At a charge of −1, it has 7 F at 2.41 to 2.92 Å and 4 Ba at 2.64 to 2.74 Å.", "HSE06 often makes so wide a gap too narrow, by a few tenths of an eV or, in the widest, by over 2 eV, so levels may lie further from one edge or both than is given, and one just inside the true gap may be missed."]}, "run_times": {"this_property": ["Our DFT code, r²SCAN single point (52 atoms, 12 k-points): 26 s on 4 vCPUs (AMD EPYC).", "Our DFT code, HSE06 single point (52 atoms, 8 k-points): 2.5 min on 32 vCPUs (AMD EPYC).", "Our DFT code, r²SCAN single point with band energies (52 atoms, 30 k-points, bands at 4 k-points): 21 s on 16 vCPUs (AMD EPYC).", "Our DFT code, r²SCAN DFPT Γ-point phonons, permittivity and Born charges with their ground state (52 atoms, 12 k-points, further k-points of its own for the field's response): 3.6 min on 16 vCPUs (AMD EPYC).", "pydefect, finite-size charge corrections, 13 runs: 3 to 4 s each on 4 vCPUs (AMD EPYC), summing to 48 s.", "Its runs, timed or not, include those on the perfect crystal, and the semilocal search for the defect's structures."]}}